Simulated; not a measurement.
{"formula": "La2NbIr3Ge4", "space_group": "P-4m2", "property": "relaxed structure and formation energy", "method": {"name": "r²SCAN", "program": "dft", "known_error": "On alloys and other crystals with few anions or none in our tests, it missed measured formation enthalpies by 0.05 eV per atom and volumes by 1.5% on average. Its competing phases and elements may have used any of our builds. Put on one zero, their energies agreed within 0.13 meV per atom in nine of ten, but about one magnetic run in fifty ended in another state."}, "notes": ["A learned potential took the relaxation's first steps, and DFT finished it. No distortion of lower symmetry was looked for, except any that an order of spins or orbitals brings, so the crystal may be unstable against one.", "The values with spin–orbit coupling rest on a further run, with no atom moved. All the others leave it out.", "The hull is built from a list of measured and predicted phases of these elements, in the same method. Most of those were relaxed by a learned potential and then loosely by DFT, which in a few left the potential's cell as it was.", "In our tests the cohesive energies of 22 transition metals missed by 0.4 eV per atom on average, and a compound carries its elements' errors in proportion.", "The states at the Fermi level are averaged over about 0.1 eV.", "A label such as Ir1 counts that element's sites, in the structure's order.", "Our list of phases has no other structure of this formula, so none was compared."], "values": {"formation_energy_eV_per_atom": -0.769, "energy_above_hull_meV_per_atom": 93, "cohesive_energy_eV_per_atom": 5.89, "band_gap_eV": 0.0, "states_at_fermi_level_per_eV_per_atom": 0.65, "unenhanced_sommerfeld_coefficient_mJ_per_K2_per_mol_of_atoms": 1.53, "density_g_per_cm3": 10.62, "volume_Å3_per_atom": 19.36, "magnetic_order": "none", "formation_energy_with_spin_orbit_eV_per_atom": -0.768, "band_gap_with_spin_orbit_eV": 0.0, "states_at_fermi_level_with_spin_orbit_per_eV_per_atom": 0.59, "dimensions_of_bonding": 3, "is_polar": false, "nearest_neighbours_Å": {"Ir–Ge": 2.49, "Nb–Ge": 2.63, "La–Ge": 3.25}, "neighbours": {"La": "8 Ge (4 at 3.25 and 4 at 3.33 Å), 6 Ir (4 at 3.26 and 2 at 3.51 Å) and 2 Nb at 3.51 Å", "Nb": "4 Ge at 2.63 Å, 4 Ir at 3.01 Å and 4 La at 3.51 Å", "Ir1": "4 Ge at 2.63 Å, 4 Nb at 3.01 Å and 4 La at 3.51 Å", "Ir2": "5 Ge (4 at 2.49 and 1 at 2.51 Å) and 4 La at 3.26 Å", "Ge1 and Ge2": "4 Ir at 2.49 Å, 4 Ge at 3.01 Å and 4 La at 3.33 Å", "Ge3": "3 Ir (1 at 2.51 and 2 at 2.63 Å), 2 Nb at 2.63 Å and 4 La at 3.25 Å"}, "shortest_distances_of_other_pairs_Å": {"Ir–Ir": 3.97}, "lowest_mixture_of_other_formulas": [{"formula": "La3Ir4Ge4", "space_group": "Immm", "share_of_atoms": 0.367, "formation_energy_eV_per_atom": -0.922, "structure_is_by_analogy": true}, {"formula": "NbIrGe", "space_group": "F-43m", "share_of_atoms": 0.3, "formation_energy_eV_per_atom": -0.727, "structure_is_from": "Alexandria"}, {"formula": "La2IrGe3", "space_group": "P6/mmm", "share_of_atoms": 0.2, "formation_energy_eV_per_atom": -0.936, "structure_is_by_analogy": true}, {"formula": "LaIrGe2", "space_group": "Cmcm", "share_of_atoms": 0.133, "formation_energy_eV_per_atom": -0.896, "structure_is_by_analogy": true}], "energy_above_that_mixture_meV_per_atom": 93}, "structure": {"cell": {"a": 4.251, "c": 10.71}, "sites": [["La", "2g", 0, 0.5, 0.2611], ["Nb", "1a", 0, 0, 0], ["Ir", "1b", 0.5, 0.5, 0], ["Ir", "2g", 0, 0.5, 0.6212], ["Ge", "1c", 0.5, 0.5, 0.5], ["Ge", "1d", 0, 0, 0.5], ["Ge", "2g", 0, 0.5, 0.8552]], "relaxed_in": "r²SCAN", "before_relaxation": {"source": "a calculated one from the Alexandria database", "space_group": "P-4m2", "cell": {"a": 4.275, "c": 10.77}, "sites": [["La", "2g", 0, 0.5, 0.2614], ["Nb", "1a", 0, 0, 0], ["Ir", "1b", 0.5, 0.5, 0], ["Ir", "2g", 0, 0.5, 0.6219], ["Ge", "1c", 0.5, 0.5, 0.5], ["Ge", "1d", 0, 0, 0.5], ["Ge", "2g", 0, 0.5, 0.8554]]}}, "notes_on_the_results": {"notes": ["The formation energy is relative to double hcp La, bcc Nb, fcc Ir and diamond Ge.", "No lower state came from starting with parallel or opposed spins."]}, "run_times": {"relaxation_and_ground_state": ["The learned potential PET-MAD, first guess at the structure, which DFT may not use (10 atoms): 13 s on 4 vCPUs (AMD EPYC).", "r²SCAN single point, 9 runs (10 atoms): from 10 s (196 k-points, light settings) to 37 s (432 k-points) on 4 vCPUs (AMD EPYC), summing to 3.4 min.", "r²SCAN single point, 3 runs (20 atoms, spin-polarised, light settings): from 17 s (100 k-points) to 24 s (128 k-points) on 16 vCPUs, summing to 64 s.", "r²SCAN relaxation (10 atoms, 196 k-points, 5 steps): 43 s on 4 vCPUs (AMD EPYC).", "r²SCAN single point with band energies (10 atoms, 256 k-points, bands at 115 k-points): 16 s on 16 vCPUs (AMD EPYC).", "r²SCAN single point with density of states (10 atoms, 147 k-points, 1,176-point k-mesh for the density of states): 12 s on 16 vCPUs (Intel Xeon).", "r²SCAN+SOC single point with density of states (10 atoms, 147 k-points, 1,176-point k-mesh for the density of states): 51 s on 16 vCPUs (AMD EPYC).", "Together these used 55 vCPU-minutes."]}}